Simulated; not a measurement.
{"formula": "Ba4In6Bi7", "space_group": "Im-3m", "property": "Bader charges", "method": {"name": "r²SCAN+rVV10, with Bader's analysis of the density", "program": "our DFT code", "known_error": "In our tests on over 100 crystals, our DFT code's and VASP's mean charges of an element differed by 0.01 e in the median, and by about 0.3 e at most, in perchlorates, where our DFT code's match a calculation with all the electrons."}, "notes": ["Sites are numbered by element in the order of the structure's list, and are given only where an element's atoms differ by 0.05 e or more.", "A Bader charge is not an oxidation state: in a salt it's usually smaller, and in an alloy it also counts how the atoms share the space.", "Our own script averages the atoms' charges, and gives any maximum of the density on a bond between two like atoms of a non-metal or metalloid to those atoms.", "Electrons between the atoms, as in an electride, count as an atom's unless the density has a maximum there.", "The values leave out spin–orbit coupling."], "structure": {"cell": {"a": 10.429}, "sites": [["Ba", "8c", 0.25, 0.25, 0.25], ["In", "12e", 0.3218, 0, 0], ["Bi", "2a", 0, 0, 0], ["Bi", "12d", 0.25, 0, 0.5]], "relaxed_in": "r²SCAN+rVV10", "starting_structure": "a calculated one from the Alexandria database"}, "values": {"mean_charges_e": {"Ba": 1.24, "In": -0.14, "Bi": -0.59}, "charges_of_unlike_sites_e": {"Bi1": -0.28, "Bi2": -0.64}, "mean_basin_volumes_Å3": {"Ba": 29.4, "In": 31.9, "Bi": 36.9}}, "ground_state": {"method": "r²SCAN+rVV10", "program": "our DFT code", "energy_above_hull_meV_per_atom": 54, "magnetic_order": "none"}, "run_times": {"this_property": ["Our DFT code, r²SCAN+rVV10 single point with Bader charges (17 atoms, 6×6×6 k-mesh): 27 s on 16 vCPUs (Intel Xeon)."]}}